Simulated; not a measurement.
{"formula": "LaPd4S2", "space_group": "P4_2/mnm", "property": "electric field gradients and quadrupole couplings", "method": {"name": "r²SCAN", "program": "dft", "known_error": "In our tests on 74 crystals, 83 quadrupole couplings of various elements lay typically 10% from the measured ones, and within 25% four times in five, though small ones can be far off."}, "notes": ["The gradients are for atoms at rest. Vzz is the tensor's principal value of largest size. A coupling is the size of eQVzz/h, for the isotope's tabulated quadrupole moment Q (Stone, IAEA, INDC(NDS)-0833, 2021)."], "caution": "Some of these results are doubtful; see the notes after them.", "structure": {"cell": {"a": 7.782, "c": 3.948}, "sites": [["La", "2a", 0, 0, 0], ["Pd", "8i", 0.1475, 0.607, 0], ["S", "4f", 0.2861, 0.2861, 0]], "relaxed_in": "r²SCAN", "starting_structure": "a calculated one from the Alexandria database"}, "values": {"sites": {"La": {"Vzz_1e21_V_per_m2": 6.97, "asymmetry": 0.72, "Vzz_axis": "along c", "isotope": "139La", "quadrupole_coupling_size_MHz": 34.7, "highest_NQR_line_MHz": 7.03}, "Pd": {"Vzz_1e21_V_per_m2": null}, "S": {"Vzz_1e21_V_per_m2": -9.09, "asymmetry": 0.15, "isotope": "33S", "quadrupole_coupling_size_MHz": 15.3, "highest_NQR_line_MHz": 7.65}}}, "ground_state": {"method": "r²SCAN", "program": "dft", "energy_above_hull_meV_per_atom": 130, "magnetic_order": "none"}, "notes_on_the_results": {"notes": ["In 10²¹ V/m², Vzz comes out as +2.83 (asymmetry 0.52) at Pd. That isn't given as a value, since it's what is left of large parts that cancel, on which our codes have disagreed.", "At S, a coarser mesh of k-points may change the gradient by up to a quarter, or by 0.04 × 10²¹ V/m² where it is small."]}, "run_times": {"this_property": ["r²SCAN single point with electric field gradients (14 atoms, 784 k-points): 16 s on 16 vCPUs (Intel Xeon).", "r²SCAN single point with electric field gradients (14 atoms, 400 k-points): 23 s on 4 vCPUs (AMD EPYC).", "Together these used 5.8 vCPU-minutes."]}}